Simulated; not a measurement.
{"formula": "Re2P", "space_group": "Pnma", "property": "a first look at the mean thermal expansion and, from orthorhombic up, each axis's", "method": {"name": "quasi-harmonic phonons in a learned potential, starting from the crystal as relaxed in r²SCAN", "program": "the learned potential PET-OMAD", "settings": {"potential": "PET-OMAD"}, "run_in": "PET-OMAD", "by_quantity": ["bulk modulus: PET-OMAD, Reuss's bound at 300 K, on a structure that the potential relaxed and DFT didn't", "Grüneisen parameter: PET-OMAD, quasi-harmonic to first order, on a structure that the potential relaxed and DFT didn't, at 300 K", "heat capacity: PET-OMAD, quasi-harmonic to first order, at constant pressure, on a structure that the potential relaxed and DFT didn't, at 300 K", "linear thermal expansion: PET-OMAD, quasi-harmonic to first order, on a structure that the potential relaxed and DFT didn't, at 300 K; a mean over directions", "mean linear thermal expansion: PET-OMAD, quasi-harmonic to first order, on a structure that the potential relaxed and DFT didn't; a mean over directions"], "in_general": "The potential, not DFT, relaxes the crystal, whose phonons are calculated with it pulled and pushed. Grüneisen's relation gives the expansion, at the volume of 0 K. A potential's phonons can change erratically with strain. Which axis expands most is often wrong. The potential gives the forces and stresses. Our own scripts relax the crystal and take its compliance and force constants by finite differences, phonopy interpolates those, and the scripts sum over the modes.", "caveats": ["In our test PET-OMAD ranked the axes rightly for only 11 of 22 crystals. It leaves out electrons, spins, defects, melting and other changes of phase, and any anharmonicity beyond the modes' shift with strain.", "This first-order formula was chosen here over the full quasi-harmonic one because it matched measured expansions better, and this crystal may have been among those compared."]}, "caution": "Some of these results are doubtful; see the notes after them.", "structure": {"cell": {"a": 5.528, "b": 2.946, "c": 10.054}, "sites": [["Re", "4c", 0.1465, 0.25, 0.2131], ["Re", "4c", 0.1749, 0.25, 0.9354], ["P", "4c", 0.0987, 0.25, 0.602]], "relaxed_in": "r²SCAN", "starting_structure": "a measured one from the Crystallography Open Database"}, "values": {"mean_linear_thermal_expansion_at_300_K_by_a_learned_potential_in_10⁻⁶/K": 6.0, "mean_linear_thermal_expansion_from_300_to_1000_K_by_a_learned_potential_in_10⁻⁶/K": 6.4, "mean_Grüneisen_parameter_at_300_K_by_a_learned_potential": 1.86, "thermal_pressure_coefficient_at_300_K_by_a_learned_potential_in_MPa/K": 5.11, "Reuss_bulk_modulus_at_300_K_by_a_learned_potential_in_GPa": "281.1 (and 288.1 at 0 K without vibrations)", "heat_capacity_at_constant_pressure_at_300_K_by_a_learned_potential_in_J/(K·mol_of_atoms)": 22.6, "thermal_expansion_along_a_at_300_K_by_a_learned_potential_in_10⁻⁶/K": 6.6, "thermal_expansion_along_b_at_300_K_by_a_learned_potential_in_10⁻⁶/K": 6.3, "thermal_expansion_along_c_at_300_K_by_a_learned_potential_in_10⁻⁶/K": 5.1}, "notes_on_the_results": {"notes": ["Thermal expansion, quasi-harmonic to first order, in the learned potential PET-OMAD, which learned PBEsol. The potential itself relaxed the crystal, to 13.50 Å³ per atom, and every value here is for that structure, which DFT didn't relax. The phonons are on a dense mesh, with the crystal pulled and pushed a little. The axes are those of its cell in Pnma, with a = 5.53, b = 2.93 and c = 10.01 Å. The values along them are very unsure: the length of our pulls alone can part two equivalent directions by 10 × 10⁻⁶/K, as it did when hcp Zr was treated as orthorhombic. In our test PET-OMAD ranked the axes rightly for only 11 of 22 crystals. It leaves out electrons, spins, defects, melting and other changes of phase, and any anharmonicity beyond the modes' shift with strain.", "At 300 K the mean linear coefficient is 6.0 × 10⁻⁶/K: 6.6 along a, 6.3 along b and 5.1 along c. The mean coefficient is 3.6 at 100 K, 5.4 at 200 K, 6.2 at 400 K, 6.3 at 500 K, 6.5 at 700 K, 6.5 at 1000 K and 6.5 at 1300 K, and averages 6.4 from 300 to 1000 K. The modes and the stiffness are kept as at 0 K, so a real crystal's coefficient usually rises further when hot.", "At 300 K the coefficient is the mean Grüneisen parameter, 1.86, times the heat capacity, 2.75 J/(K cm³), over three times the bulk modulus, 285.0 GPa by Reuss's bound, all at the volume that zero-point motion gives at 0 K. The first two multiply to the thermal pressure coefficient, by which the pressure rises at fixed volume: 5.11 MPa/K.", "The lowest third of the modes, at 123 cm⁻¹ on average and with 94% of their kinetic energy on Re, have a Grüneisen parameter of 1.81, and add 2.1 × 10⁻⁶/K to the mean coefficient. For the middle third (173 cm⁻¹, 94% on Re) those are 1.93 and 2.2, and for the highest (362 cm⁻¹, 88% on P) 1.85 and 1.7.", "If the cell were held, the thermal pressure would grow by 6.05 along a, 5.03 along b and 4.60 along c, in MPa/K. The compliances that turn that into strain, at the volume of 0 K, are S₁₁ = 2.06, S₂₂ = 2.35, S₃₃ = 2.34, S₁₂ = −0.61, S₁₃ = −0.61 and S₂₃ = −0.41 per TPa.", "Zero-point motion changes the static crystal's volume by +0.29%, and warming to 300 K by a further +0.36%. That takes the bulk modulus from the static crystal's 288.1 GPa to 281.1. The heat capacity at 300 K is 22.4 J/(K·mol of atoms) at constant volume, and 22.6 at constant pressure."], "on_the_method": {"caveats": ["The phonons are on a dense mesh, with the crystal pulled and pushed a little. The axes are those of its cell in Pnma, with a = 5.53, b = 2.93 and c = 10.01 Å. The values along them are very unsure: the length of our pulls alone can part two equivalent directions by 10 × 10⁻⁶/K, as it did when hcp Zr was treated as orthorhombic."]}}, "run_times": {"this_calculation": ["The learned potential PET-OMAD, relaxation (12 atoms): 14 s on 4 vCPUs (AMD EPYC).", "The learned potential PET-OMAD, relaxation, and quasi-harmonic phonons in supercells (12-atom unit cell): 4.3 min on 4 vCPUs (AMD EPYC).", "Together these used 18 vCPU-minutes."]}}